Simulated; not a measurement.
{"formula": "CaInF5", "space_group": "C2/c", "property": "point defect", "of": {"defect": "interstitial H"}, "method": {"name": "HSE06 supercell at one k-point, with the atoms held where r²SCAN left them after a search in PBEsol, and corrected for its size", "program": "VASP 6.6.1, with our DFT code for the band gap and the permittivities, and pydefect 0.10.1 for the correction"}, "notes": ["Charges from +1 to −1 were calculated, in a supercell of 70 atoms whose images lie 10.4 Å apart. There, at one mean-value k-point, away from Γ, VASP relaxed eleven defect structures with PBEsol, and then, with r²SCAN, the best at each charge that the defect held. A relaxation stops, often at its first step in the second functional, once it is predicted to gain under 4 meV more in the first or 8 meV in the second, and that gain is counted. One that runs out of steps may have up to 50 meV left. The size correction (after Kumagai and Oba) uses a static permittivity of 4.7 to 9.2 by axis.", "Only its likeliest places were calculated, so a lower one may have been missed. Only the nearest neighbours are listed, so longer bonds may be left out.", "The remaining notes are on the crystal's structure and ground state.", "The gap of a halide in r²SCAN is typically 25 to 35% too narrow, by our tests."], "caution": "Some of these results are doubtful; see the notes after them.", "structure": {"cell": {"a": 9.325, "b": 6.735, "c": 7.945, "beta": 115.2}, "sites": [["Ca", "4e", 0, 0.4613, 0.25], ["In", "4a", 0, 0, 0], ["F", "4e", 0, 0.1044, 0.25], ["F", "8f", 0.0122, 0.3052, 0.9661], ["F", "8f", 0.2397, 0.025, 0.6255]], "relaxed_in": "r²SCAN", "starting_structure": "a calculated one, made by putting other elements into a structure from the Materials Project or the Crystallography Open Database and relaxing it with the learned potential PET-OMat"}, "values": {"host_band_gap_eV": 7.37, "stable_charges": [1, -1], "transition_levels": [{"charges": "+1/-1", "above_valence_band_eV": 5.7, "below_conduction_band_eV": 1.67}]}, "ground_state": {"method": "r²SCAN", "program": "our DFT code", "energy_above_hull_meV_per_atom": 32, "magnetic_order": "none"}, "notes_on_the_results": {"notes": ["VASP then ran HSE06 on three of the defect's structures and on the perfect cell, with the atoms held. Those are the states that were stable in r²SCAN or might become so, and the hybrid hasn't tested any other charge. The valence-band top is the perfect cell's highest level, moved by r²SCAN's step from its k-point to the true top, and the gap of 7.4 eV is HSE06's by our DFT code.", "As the Fermi level rises through the gap, the defect's charge goes from +1 to −1. (+1/−1) lies 5.70 eV above the valence-band top and 1.67 eV below the conduction-band bottom. It takes more than one electron at once (negative U), and there the charge 0 lies 0.66 eV higher.", "Counting from the valence-band top, the study from r²SCAN's energies, in the same gap, has (+1/0) at 5.08 eV; (0/−1) unsettled at 6.00 eV. That study's energy at a charge of 0 isn't plain r²SCAN's, whose self-interaction tends to spread a carrier. The trapped electron's energy is taken from its orbital, as calculated in the same structure without that carrier.", "At a charge of +1, it has 2 F at 1.14 to 1.18 Å, and 2 F atoms have moved 0.8 Å towards it. At a charge of −1, it has 2 In at 1.88 Å, and one F atom has moved 1.0 Å away from it.", "With self-interaction taken out, the study in r²SCAN traps an electron 2.29 eV from the conduction-band bottom, at a charge of 0. Methods can differ by half an eV or more on such a carrier, even on one structure.", "HSE06 often makes so wide a gap too narrow, by a few tenths of an eV or, in the widest, by over 2 eV, so levels may lie further from one edge or both than is given, and one just inside the true gap may be missed.", "Another form of this crystal is 1 meV per atom lower, so this one may be unstable to a distortion that this supercell can't hold."], "on_the_method": {"known_error": "This sort of defect wasn't checked systematically, but donors' levels deeper than 0.1 eV were 0.3 eV from measured ones on average, and anion vacancies' 0.5 eV."}}, "run_times": {"this_property": ["Our DFT code, r²SCAN single point (14 atoms, 48 k-points): 11 s on 4 vCPUs (Intel Xeon).", "Our DFT code, HSE06 single point with band energies (14 atoms, 30 k-points, bands at 2 k-points): 34 s on 16 vCPUs (AMD EPYC).", "Our DFT code, r²SCAN single point with band energies (14 atoms, 98 k-points, bands at 4 k-points): 17 s on 4 vCPUs (Intel Xeon).", "Our DFT code, r²SCAN DFPT Γ-point phonons, permittivity and Born charges with their ground state (14 atoms, 48 k-points, further k-points of its own for the field's response): 26 s on 16 vCPUs (AMD EPYC).", "pydefect, finite-size charge corrections, 20 runs: 2 to 4 s each on 4 vCPUs (Intel Xeon), summing to 45 s.", "Its runs, timed or not, include those on the perfect crystal, and the semilocal search for the defect's structures."]}}